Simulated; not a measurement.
{"formula": "Na3Cr3NbS8", "space_group": "R-3m", "property": "relaxed structure and formation energy", "method": {"name": "r²SCAN", "program": "dft", "known_error": "On magnetic metals in our tests, it missed measured formation enthalpies by 0.08 eV per atom and volumes by 2% on average. Its competing phases and elements may have used any of our builds. Put on one zero, their energies agreed within 0.13 meV per atom in nine of ten, but about one magnetic run in fifty ended in another state."}, "notes": ["A learned potential took the relaxation's first steps, and DFT finished it. No distortion of lower symmetry was looked for, except any that an order of spins or orbitals brings, so the crystal may be unstable against one.", "The hull is built from a list of measured and predicted phases of these elements, in the same method. Most of those were relaxed by a learned potential and then loosely by DFT, which in a few left the potential's cell as it was.", "In our tests the cohesive energies of 22 transition metals missed by 0.4 eV per atom on average, and a compound carries its elements' errors in proportion.", "The states at the Fermi level are averaged over about 0.1 eV.", "A label such as S1 counts that element's sites, in the structure's order.", "Our list of phases has no other structure of this formula, so none was compared.", "Without a U, r²SCAN can turn an insulating sulfide or selenide with moments into a metal, as r²SCAN did GaV₄S₈ in our tests, though most such metals had no gap in HSE06 either.", "r²SCAN can give a metal moments that are too large, or that the real one lacks, and can choose the wrong order."], "caution": "Some of these results are doubtful; see the notes after them.", "values": {"formation_energy_eV_per_atom": -1.215, "energy_above_hull_meV_per_atom": 47, "cohesive_energy_eV_per_atom": 4.13, "band_gap_eV": 0.0, "states_at_fermi_level_per_eV_per_atom": 0.18, "unenhanced_sommerfeld_coefficient_mJ_per_K2_per_mol_of_atoms": 0.42, "density_g_per_cm3": 3.35, "volume_Å3_per_atom": 18.97, "magnetic_order": "ferrimagnetic", "kind_of_order_is_decided_in_this_method": false, "net_moment_μB_per_formula_unit": 8.0, "dimensions_of_bonding": 3, "is_polar": false, "nearest_neighbours_Å": {"Cr–S": 2.42, "Nb–S": 2.5, "Na–S": 2.83}, "neighbours": {"Na": "6 S (4 at 2.83 and 2 at 2.85 Å) [NaS₆ octahedron, angles 77 to 103°]", "Cr": "6 S (2 at 2.42 and 4 at 2.43 Å) [CrS₆ octahedron, angles 87 to 93°]", "Nb": "6 S at 2.50 Å [NbS₆ octahedron]", "S1": "3 Cr at 2.42 Å and 3 Na at 2.85 Å", "S2": "2 Cr at 2.43 Å, 1 Nb at 2.50 Å and 2 Na at 2.83 Å"}, "shortest_distances_of_other_pairs_Å": {"Na–Na": 3.52, "Cr–Cr": 3.52, "Cr–Nb": 3.52, "Na–Cr": 3.89, "Na–Nb": 3.89}, "lowest_mixture_of_other_formulas": [{"formula": "NaCrS2", "space_group": "R-3m", "share_of_atoms": 0.72, "formation_energy_eV_per_atom": -1.269, "structure_is_from": "the Materials Project"}, {"formula": "NaNb3S6", "space_group": "P6_3/mcm", "share_of_atoms": 0.2, "formation_energy_eV_per_atom": -1.357, "structure_is_by_analogy": true}, {"formula": "CrNbS5", "space_group": "P2_1/m", "share_of_atoms": 0.047, "formation_energy_eV_per_atom": -0.912, "structure_is_from": "the Materials Project"}, {"formula": "Cr2S3", "space_group": "R-3", "share_of_atoms": 0.033, "formation_energy_eV_per_atom": -1.044, "structure_is_from": "the Materials Project"}], "energy_above_that_mixture_meV_per_atom": 47}, "structure": {"cell": {"a": 7.044, "c": 19.868}, "sites": [["Na", "9d", 0.5, 0, 0.5], ["Cr", "9e", 0.5, 0, 0], ["Nb", "3a", 0, 0, 0], ["S", "6c", 0, 0, 0.2672], ["S", "18h", 0.1619, 0.8381, 0.5976]], "relaxed_in": "r²SCAN", "before_relaxation": {"source": "a calculated one from the Alexandria database", "space_group": "R-3m", "cell": {"a": 7.014, "c": 20.134}, "sites": [["Na", "9d", 0.5, 0, 0.5], ["Cr", "9e", 0.5, 0, 0], ["Nb", "3a", 0, 0, 0], ["S", "6c", 0, 0, 0.2681], ["S", "18h", 0.1608, 0.8392, 0.5979]]}}, "notes_on_the_results": {"notes": ["Through its 6 S, Na shares edges with 4 Na, 4 Cr and 2 Nb, and corners with 6 Cr. Through its 6 S, Cr shares edges with 4 Na, 4 Cr and 2 Nb, and corners with 6 Na. Through its 6 S, Nb shares edges with 6 Na and 6 Cr.", "The formation energy is relative to bcc Na, antiferromagnetic bcc Cr, bcc Nb and orthorhombic S₈.", "The magnetic order is undecided, since the lowest states are too close to rank with confidence.", "Its Fermi level lies about 0.4 eV above a gap of about 0.7 eV, with 1 electron between them for every 15 atoms."]}, "run_times": {"relaxation_and_ground_state": ["The learned potential PET-OMat, first guess at the structure, which DFT may not use (15 atoms): 7 s on 4 vCPUs (AMD EPYC).", "r²SCAN single point (15 atoms, 50 k-points, spin-polarised): 2.1 min on 4 vCPUs (Intel Xeon).", "r²SCAN single point (15 atoms, 196 k-points, spin-polarised, light settings): 17 s on 16 vCPUs (Intel Xeon).", "r²SCAN relaxation (15 atoms, 162 k-points, spin-polarised, 6 steps): 17 s on 16 vCPUs (Intel Xeon).", "r²SCAN single point (15 atoms, 196 k-points, light settings): 19 s on 4 vCPUs (Intel Xeon).", "r²SCAN single point, 15 runs (spin-polarised): from 5 s (15 atoms, 256 k-points, light settings) to 4.0 min (60 atoms, 100 k-points) on 16 vCPUs, summing to 12 min.", "r²SCAN relaxation (15 atoms, 162 k-points, spin-polarised, 2 steps): 38 s on 16 vCPUs (Intel Xeon).", "r²SCAN relaxation (60 atoms, 36 k-points, spin-polarised, 7 steps): 89 min on 32 vCPUs (Intel Xeon).", "r²SCAN relaxation, with its SCF unconverged (60 atoms, 36 k-points, spin-polarised): 13 min on 16 vCPUs (Intel Xeon).", "r²SCAN single point with band energies, 2 runs (15 atoms, 400 k-points, spin-polarised): 35 s (bands at 16 k-points) and 43 s (bands at 94 k-points) on 16 vCPUs (Intel Xeon).", "Together these used 55 vCPU-hours."]}}